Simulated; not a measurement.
{"formula": "Ba6Ga5N", "space_group": "R-3c", "property": "Bader charges", "method": {"name": "r²SCAN, with Bader's analysis of the density", "program": "our DFT code", "known_error": "In our tests on over 100 crystals, our DFT code's and VASP's mean charges of an element differed by 0.01 e in the median, and by about 0.3 e at most, in perchlorates, where our DFT code's match a calculation with all the electrons."}, "notes": ["Sites are numbered by element in the order of the structure's list, and are given only where an element's atoms differ by 0.05 e or more.", "A Bader charge is not an oxidation state: in a salt it's usually smaller, and in an alloy it also counts how the atoms share the space.", "Our own script averages the atoms' charges, and gives any maximum of the density on a bond between two like atoms of a non-metal or metalloid to those atoms.", "Electrons between the atoms, as in an electride, count as an atom's unless the density has a maximum there."], "values": {"mean_charges_e": {"Ba": 1.12, "Ga": -0.97, "N": -1.84}, "charges_of_unlike_sites_e": {"Ga1": -1.01, "Ga2": -0.95}, "mean_basin_volumes_Å3": {"Ba": 31.6, "Ga": 33.9, "N": 19.5}}, "structure": {"cell": {"a": 7.904, "c": 41.942}, "sites": [["Ba", "36f", 0.0082, 0.4426, 0.2025], ["Ga", "12c", 0, 0, 0.1983], ["Ga", "18e", 0.8002, 0, 0.25], ["N", "6b", 0, 0, 0]], "relaxed_in": "r²SCAN", "starting_structure": "a calculated one from the Materials Project"}, "ground_state": {"method": "r²SCAN", "program": "our DFT code", "energy_above_hull_meV_per_atom": 0, "magnetic_order": "none"}, "run_times": {"this_property": ["Our DFT code, r²SCAN single point with Bader charges (24 atoms, 196 k-points): 30 s on 16 vCPUs (AMD EPYC)."]}}